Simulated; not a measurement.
{"formula": "La2CoCu", "space_group": "P2_1/m", "property": "relaxed structure and formation energy", "method": {"name": "r²SCAN", "program": "dft", "known_error": "On magnetic metals in our tests, it missed measured formation enthalpies by 0.08 eV per atom and volumes by 2% on average. Its competing phases and elements may have used any of our builds. Put on one zero, their energies agreed within 0.13 meV per atom in nine of ten, but about one magnetic run in fifty ended in another state."}, "notes": ["DFT took every step of the relaxation. No distortion of lower symmetry was looked for, except any that an order of spins or orbitals brings, so the crystal may be unstable against one.", "The hull is built from a list of measured and predicted phases of these elements, in the same method. Most of those were relaxed by a learned potential and then loosely by DFT, which in a few left the potential's cell as it was.", "In our tests the cohesive energies of 22 transition metals missed by 0.4 eV per atom on average, and a compound carries its elements' errors in proportion.", "The states at the Fermi level are averaged over about 0.1 eV.", "A label such as La1 counts that element's sites, in the structure's order.", "The formation energy is relative to double hcp La, ferromagnetic fcc Co (lower in r²SCAN than its usual form) and fcc Cu.", "r²SCAN puts the magnetic metals Cr, Fe and Co too low in energy beside many of their compounds, so one that has been made can seem unstable, most of all where that element is among its competing phases. In our tests, the formation energies of CoSb, Co₂P, Zr₂Co, HfCo₂, FeGe, FeSi and Cr₃Si lay about 0.1 to 0.2 eV per atom above measured ones, but those of Pt's alloys with Cr or Fe (CrPt₃, FePt, FePt₃ and Fe₃Pt) lay about as far below.", "r²SCAN can give a metal moments that are too large, or that the real one lacks, and can choose the wrong order."], "caution": "Some of these results are doubtful; see the notes after them.", "values": {"formation_energy_eV_per_atom": -0.012, "energy_above_hull_meV_per_atom": 104, "cohesive_energy_eV_per_atom": 4.13, "band_gap_eV": 0.0, "states_at_fermi_level_per_eV_per_atom": 0.68, "unenhanced_sommerfeld_coefficient_mJ_per_K2_per_mol_of_atoms": 1.61, "density_g_per_cm3": 7.01, "volume_Å3_per_atom": 23.71, "magnetic_order": "antiferromagnetic", "kind_of_order_is_decided_in_this_method": true, "net_moment_μB_per_formula_unit": 0.0, "dimensions_of_bonding": 3, "is_polar": false, "nearest_neighbours_Å": {"Co–Cu": 2.66, "La–Co": 2.83}, "neighbours": {"La1": "4 Co (1 at 2.88, 1 at 3.02 and 2 at 3.21 Å), 3 Cu (1 at 2.90 and 2 at 3.18 Å) and 8 La at 3.68 to 4.04 Å", "La2": "3 Co (1 at 2.83 and 2 at 3.14 Å), 4 Cu (1 at 2.90, 1 at 3.08 and 2 at 3.18 Å) and 8 La at 3.63 to 4.04 Å", "Co": "2 Cu at 2.66 Å and 7 La at 2.83 to 3.21 Å", "Cu": "2 Co at 2.66 Å and 7 La (2 at 2.90, 1 at 3.08 and 4 at 3.18 Å)"}, "lowest_mixture_of_other_formulas": [{"formula": "LaCo", "space_group": "P6_3/mmc", "share_of_atoms": 0.5, "formation_energy_eV_per_atom": -0.07, "structure_is_from": "our own calculations"}, {"formula": "LaCu", "space_group": "Pnma", "share_of_atoms": 0.5, "formation_energy_eV_per_atom": -0.162, "structure_is_from": "the Materials Project"}], "energy_above_that_mixture_meV_per_atom": 104}, "structure": {"cell": {"a": 5.479, "b": 4.641, "c": 8.037, "beta": 111.83}, "sites": [["La", "2e", 0.1983, 0.25, 0.4248], ["La", "2e", 0.2259, 0.25, 0.9342], ["Co", "2e", 0.6319, 0.25, 0.2777], ["Cu", "2e", 0.6212, 0.25, 0.7749]], "relaxed_in": "r²SCAN", "before_relaxation": {"source": "a calculated one from the Alexandria database", "space_group": "P2_1/m", "cell": {"a": 5.899, "b": 4.313, "c": 7.891, "beta": 110.25}, "sites": [["La", "2e", 0.2233, 0.25, 0.4414], ["La", "2e", 0.2334, 0.25, 0.9236], ["Co", "2e", 0.6457, 0.25, 0.2833], ["Cu", "2e", 0.6444, 0.25, 0.7849]]}}, "notes_on_the_results": {"notes": ["Started from a learned potential's guess instead, DFT relaxes the crystal into another form, which isn't clearly lower.", "Another structure of this formula, one built by analogy with a form of Pm₂CoCu, in space group Fm-3m, lies 19 meV per atom above the crystal."]}, "run_times": {"relaxation_and_ground_state": ["The learned potential PET-OMat, first guess at the structure, which DFT may not use (8 atoms): 8 s on 4 vCPUs (AMD EPYC).", "r²SCAN single point, 6 runs (8 atoms): from 17 s (240 k-points, light settings) to 22 s (50 k-points, spin-polarised) on 4 vCPUs (AMD EPYC), summing to 2.0 min.", "r²SCAN single point, 31 runs: from 11 s (8 atoms, 240 k-points, spin-polarised, light settings) to 52 s (16 atoms, 135 k-points, spin-polarised, light settings) on 16 vCPUs (AMD EPYC), summing to 13 min.", "r²SCAN relaxation, 7 runs: from 11 s (8 atoms, 200 k-points, 6 steps) to 2.1 min (8 atoms, 200 k-points, spin-polarised, 10 steps) on 16 vCPUs (AMD EPYC), summing to 5.7 min.", "r²SCAN single point with band energies (16 atoms, 240 k-points, bands at 190 k-points, spin-polarised): 77 s on 16 vCPUs (AMD EPYC).", "Together these used 5.5 vCPU-hours."]}}